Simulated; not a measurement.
{"formula": "MgAl2O4", "space_group": "Fd-3m", "property": "the electronic and static permittivities, Born charges and optical vibrations at Γ", "method": {"name": "the dielectric response, starting from the crystal as relaxed in PBEsol", "program": "our DFT code", "run_in": "PBEsol", "as_run": ["Our DFT code calculated the response to a field and the vibrations at Γ by perturbation theory in PBEsol, for the relaxed crystal."], "by_quantity": ["birefringence: PBEsol, of the electrons alone, at long wavelengths; in size", "refractive index: PBEsol, of the electrons alone, at long wavelengths"], "in_general": "Perturbation theory gives the electronic permittivity and, except in most magnets, the Born charges. Where it can't take the ground state's functional, another stands in. Harmonic vibrations give the ions' part. Against measurements, r²SCAN's electronic permittivity was typically 5% off (HSE06's 2%), at worst 31% high or 66% low, and the top frequency 3%. Across 120 crystals, r²SCAN's static permittivity was typically 4% off below 20, and 21% above. Our DFT code gives the electrons' response and force constants. A repeat uses VASP. Our own scripts take slopes where runs give only forces or Berry phases, impose symmetry and sum rules, find the modes, and apply Gonze and Lee's formulas."}, "notes": ["Our DFT code calculated the response to a field and the vibrations at Γ by perturbation theory in PBEsol, for the relaxed crystal."], "structure": {"origin_choice": 2, "cell": {"a": 8.106}, "sites": [["Mg", "8a", 0.125, 0.125, 0.125], ["Al", "16d", 0.5, 0.5, 0.5], ["O", "32e", 0.2635, 0.2635, 0.2635]], "relaxed_in": "PBEsol", "starting_structure": "a measured one from the Crystallography Open Database"}, "values": {"electronic_permittivity": 3.12, "static_permittivity": 8.3, "refractive_index": 1.765, "birefringence": 0, "lowest_optical_vibration_at_Γ_in_cm⁻¹": 254, "highest_vibration_at_Γ_without_the_longitudinal_shift_in_cm⁻¹": 742, "highest_vibration_at_Γ_with_the_longitudinal_shift_in_cm⁻¹": 827}, "notes_on_the_results": {"notes": ["Electronic permittivity ε∞, with the ions held: 3.12. Well below the gap and above the vibrations, the mean gives a refractive index of 1.765.", "Born charges in e, as means over directions: Mg +2.04, Al +2.79 (principal values +2.50, +2.50 and +3.37), O −1.90.", "Static permittivity, with the ions free and the cell held: 8.34. Of the 5.22 that the ions add to the mean, 4.27 comes from the vibration at 468 cm⁻¹ (kinetic energy 53% Al and 43% O) and 0.59 from that at 660 cm⁻¹ (59% O and 39% Al). The lowest vibration that adds 0.1 or more is at 295 cm⁻¹ (50% Mg, 26% Al and 24% O), and adds 0.33. The polar vibrations' mean frequency, weighted by what each adds and taken over inverse squares, is 459 cm⁻¹.", "Optical vibrations at Γ, without the longitudinal shift, in cm⁻¹: 254 (×3), 295* (×3), 305 (×3), 335 (×3), 384 (×2), 395 (×2), 448 (×3), 468* (×3), 542 (×3), 567* (×3), 579 (×2), 645, 648 (×3), 660* (×3), 727, 742. Those marked * are infrared-active. The lowest one's kinetic energy is 78% Al and 22% O, and the highest one's 100% O. With the field that a long polar wave brings, the highest frequency in any direction is 827 cm⁻¹, and that vibration's kinetic energy is 56% O and 36% Al."]}, "run_times": {"this_calculation": ["Our DFT code, PBEsol DFPT Γ-point phonons, permittivity and Born charges with their ground state (14 atoms, 4×4×4 k-mesh, 4×4×4 k-mesh for the field's response in a reduced basis): 55 s on 4 vCPUs (Intel Xeon)."]}}